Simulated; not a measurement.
{"formula": "Ba2Rh5Sn4", "space_group": "Fmmm", "property": "Bader charges", "method": {"name": "r²SCAN, with Bader's analysis of the density", "program": "our DFT code", "known_error": "In our tests on over 100 crystals, our DFT code's and VASP's mean charges of an element differed by 0.01 e in the median, and by about 0.3 e at most, in perchlorates, where our DFT code's match a calculation with all the electrons."}, "notes": ["Sites are numbered by element in the order of the structure's list, and are given only where an element's atoms differ by 0.05 e or more.", "A Bader charge is not an oxidation state: in a salt it's usually smaller, and in an alloy it also counts how the atoms share the space.", "Our own script averages the atoms' charges, and gives any maximum of the density on a bond between two like atoms of a non-metal or metalloid to those atoms.", "Electrons between the atoms, as in an electride, count as an atom's unless the density has a maximum there.", "The values leave out spin–orbit coupling."], "structure": {"cell": {"a": 6.123, "b": 10.71, "c": 15.429}, "sites": [["Ba", "8i", 0, 0, 0.3734], ["Rh", "4a", 0, 0, 0], ["Rh", "8e", 0.25, 0.25, 0], ["Rh", "8f", 0.25, 0.25, 0.25], ["Sn", "16m", 0, 0.1636, 0.1276]], "relaxed_in": "r²SCAN", "starting_structure": "a calculated one from the Alexandria database"}, "values": {"mean_charges_e": {"Ba": 1.3, "Rh": -0.78, "Sn": 0.32}, "charges_of_unlike_sites_e": {"Rh1": -0.76, "Rh2": -0.73, "Rh3": -0.83}, "mean_basin_volumes_Å3": {"Ba": 26.4, "Rh": 22.7, "Sn": 21.6}}, "ground_state": {"method": "r²SCAN", "program": "our DFT code", "energy_above_hull_meV_per_atom": 22, "magnetic_order": "none"}, "run_times": {"this_property": ["Our DFT code, r²SCAN single point with Bader charges (11 atoms, 8×8×8 k-mesh): 18 s on 16 vCPUs (AMD EPYC)."]}}